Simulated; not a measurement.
{"formula": "MgGa2O4", "space_group": "Imma", "property": "band gap under pressure", "method": {"name": "r²SCAN, from cells of slightly less and more volume with the shape and atoms relaxed, at 0 K", "program": "dft", "known_error": "In our tests of r²SCAN on nine mostly stiff crystals without moments, the gap's dE/d ln V was on average 1.0 eV from the measured one and its dE/dP 7 meV per GPa, though a soft crystal's error per GPa can be many times that."}, "notes": ["The remaining notes are on the crystal's structure and ground state.", "The gap in r²SCAN is typically 20 to 30% too narrow, by our tests."], "caution": "The crystal's structure or ground state is in some doubt; see the notes after the results.", "structure": {"cell": {"a": 5.814, "b": 5.898, "c": 8.241}, "sites": [["Mg", "4c", 0.25, 0.25, 0.25], ["Ga", "4a", 0, 0, 0], ["Ga", "4e", 0, 0.25, 0.6347], ["O", "8h", 0, 0.009, 0.2375], ["O", "8i", 0.2359, 0.25, 0.0003]], "relaxed_in": "r²SCAN", "starting_structure": "a calculated one from the Materials Project"}, "values": {"gap_slope_with_pressure_meV_per_GPa": 42.9, "gap_slope_with_log_volume_eV": -8.43, "least_direct_gap_slope_with_log_volume_eV": -8.42, "hydrostatic_bulk_modulus_GPa": 197}, "measured": ["Measured on MgGa2O4 (spinel, Fd-3m): bulk modulus 192 GPa (derived from measured elastic constants).", "Measured on MgGa2O4 (spinel, Fd-3m): bulk modulus 192 GPa (single crystal, 298 K, calculated from measured stiffnesses).", "Measured on MgGa2O4 (spinel, Fd-3m): bulk modulus 192 GPa (single crystal, 298 K, derived from measured elastic stiffnesses)."], "ground_state": {"method": "r²SCAN", "program": "dft", "energy_above_hull_meV_per_atom": 6, "band_gap_eV": 3.45, "magnetic_order": "none"}, "notes_on_the_results": {"notes": ["With 2% less and more volume (steps of 0.02 in ln V), and the shape and atoms relaxed, the pressure changes by +4.10 and −3.76 GPa, which is a bulk modulus of 197 GPa. Each 1% of volume changes a by 0.36%, b by 0.33% and c by 0.31%.", "The r²SCAN gap changes by +170 meV when squeezed and by −168 meV when stretched, so dE/d ln V is −8.43 eV and dE/dP is 42.9 meV per GPa.", "The gap stays direct, so the least direct gap has nearly the same slope.", "The remaining notes are on the crystal's structure and ground state.", "The crystal lies 6 meV per atom above another structure of this formula, one from OQMD in space group P4_122."]}, "run_times": {"this_property": ["r²SCAN relaxation in a fixed cell, 6 runs (14 atoms, 300 k-points): from 5 s (2 steps) to 17 s (5 steps) on 16 vCPUs (AMD EPYC), summing to 62 s.", "r²SCAN single point with band energies, 3 runs (14 atoms, 4×4×4 k-mesh): from 11 s (bands at 55 k-points) to 13 s (bands at 56 k-points) on 4 vCPUs (AMD EPYC), summing to 36 s.", "Together these used 19 vCPU-minutes."]}}